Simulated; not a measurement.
{"formula": "Ba7Zr(BO3)6", "space_group": "R-3", "property": "point defect", "of": {"defect": "K on Ba's site", "site": ["Ba", "18f", 0.0396, 0.4667, 0.309]}, "method": {"name": "DD-RSH-CAM supercell at one k-point, with the atoms held where r²SCAN left them after a search in PBEsol, and corrected for its size", "program": "VASP 6.6.1, with our DFT code for the band gap and the permittivities, and pydefect 0.10.1 for the correction", "known_error": "Four deep acceptors' levels were 0.4 to 1.2 eV deeper than measured."}, "notes": ["Charges from +1 to −1 were calculated, in a supercell of 64 atoms whose images lie 10.0 Å apart. There, at one mean-value k-point, away from Γ, VASP relaxed nine defect structures with PBEsol, and then, with r²SCAN, the best at each charge that the defect held. A relaxation stops, often at its first step in the second functional, once it is predicted to gain under 4 meV more in the first or 8 meV in the second, and that gain is counted. One that runs out of steps may have up to 50 meV left. The size correction (after Kumagai and Oba) uses a static permittivity of 12.1 to 12.5 by axis. Of two sites it is on the one that is lowest at a charge of −1, by 0.10 eV in PBEsol. Its other charges were started only there, and on another site its levels may differ.", "VASP then ran DD-RSH-CAM on three of the defect's structures and on the perfect cell, with the atoms held. Those are the states that were stable in r²SCAN or might become so, and the hybrid hasn't tested any other charge. The valence-band top is the perfect cell's highest level, moved by r²SCAN's step from its k-point to the true top, and the gap of 7.8 eV is DD-RSH-CAM's by our DFT code. DD-RSH-CAM's share of exact exchange falls from 100% at short range to 32% at long range, which is the inverse of the crystal's electronic permittivity, and is half way between at 0.3 Å. Where a band edge is made of d levels whose shell isn't full, DD-RSH-CAM's gap can be far too wide: by 1 to 3 eV in the monoxides from MnO to NiO (Liu et al., 2020, J. Phys.: Condens. Matter 32, 015502). In our tests it is 0.7 eV too wide in TiO₂, whose shell is empty, and in LiCoO₂, whose cobalt has no moment, it is 6.5 eV where HSE06 gives 4.2.", "Only the nearest neighbours are listed, so longer bonds may be left out.", "The remaining notes are on the crystal's structure and ground state.", "The gap in r²SCAN is typically 20 to 30% too narrow, by our tests."], "caution": "Some of these results are doubtful; see the notes after them.", "values": {"host_band_gap_eV": 7.83, "stable_charges": [0, -1], "further_charges_may_be_stable": true, "transition_levels": [{"charges": "0/-1", "above_valence_band_eV": 2.19, "below_conduction_band_eV": 5.64}]}, "structure": {"cell": {"a": 13.146, "c": 9.697}, "sites": [["Ba", "3a", 0, 0, 0], ["Ba", "18f", 0.0396, 0.4667, 0.309], ["Zr", "3b", 0, 0, 0.5], ["B", "18f", 0.0583, 0.1952, 0.248], ["O", "18f", -0.0032, 0.7459, 0.7961], ["O", "18f", 0.0382, 0.1495, 0.3839], ["O", "18f", 0.0443, 0.8656, 0.1677]], "relaxed_in": "r²SCAN", "starting_structure": "a guess, made by putting other elements into another crystal's structure, and relaxing or resizing it with learned potentials"}, "ground_state": {"method": "r²SCAN", "program": "our DFT code", "energy_above_hull_meV_per_atom": 0, "magnetic_order": "none"}, "notes_on_the_results": {"notes": ["As the Fermi level rises through the gap, the defect's charge goes from 0 to −1. (0/−1) lies 2.19 eV above the valence-band top and 5.64 eV below the conduction-band bottom. No positive state was found to be stable in the gap (but no starting structure put a second hole into the first one's distortion).", "Counting from the valence-band top, the study from r²SCAN's energies, in HSE06's gap of 5.7 eV, has (0/−1) at 1.43 eV. That puts (0/−1) 4.32 eV below HSE06's conduction-band bottom. That study's energy at a charge of 0 isn't plain r²SCAN's, whose self-interaction tends to spread a carrier. The trapped hole's energy is taken from its orbital, as calculated in the same structure without that carrier.", "At a charge of −1, it has 8 O at 2.63 to 3.07 Å and 2 B at 3.21 Å, where Ba had 8 O at 2.61 to 3.09 Å and 2 B at 3.15 to 3.24 Å. At a charge of 0, with one unpaired electron and 93% of the atoms' spin on two O, it has 8 O at 2.60 to 3.13 Å and 2 B at 3.14 to 3.20 Å, where Ba had 8 O at 2.61 to 3.09 Å and 2 B at 3.15 to 3.24 Å.", "At a charge of 0, DD-RSH-CAM leaves a force of 1.4 eV/Å, net of any in the perfect cell, on an atom, so that state might gain up to some tenths of an eV by relaxing. With self-interaction taken out, the study in r²SCAN traps a hole 1.43 eV from the valence-band top, at a charge of 0. Methods can differ by half an eV or more on such a carrier, even on one structure."]}, "run_times": {"this_property": ["Our DFT code, r²SCAN DFPT permittivity and Born charges with their ground state (32 atoms, 3×3×3 k-mesh, further k-points of its own for the field's response): 20 s on 16 vCPUs (AMD EPYC).", "Our DFT code, RPA@r²SCAN dielectric matrix at one q-point with its ground state (32 atoms, 1 k-point, 2,018 empty bands, 150 eV screening cutoff): 49 s on 16 vCPUs (AMD EPYC).", "Our DFT code, DD-RSH-CAM single point (32 atoms, 3×3×3 k-mesh): 2.2 min on 16 vCPUs (Intel Xeon).", "Our DFT code, DD-RSH-CAM's screened stand-in single point with band energies (32 atoms, 3×3×3 k-mesh, bands at 1 k-point): 3.4 min on 16 vCPUs (Intel Xeon).", "Our DFT code, r²SCAN single point (32 atoms, 3×3×3 k-mesh): 19 s on 4 vCPUs (Intel Xeon).", "Our DFT code, HSE06 single point with band energies (32 atoms, 3×3×3 k-mesh, bands at 1 k-point): 2.6 min on 16 vCPUs (AMD EPYC).", "Our DFT code, r²SCAN single point with band energies (32 atoms, 54 k-points, bands at 4 k-points): 10 s on 16 vCPUs (AMD EPYC).", "Our DFT code, r²SCAN DFPT Γ-point phonons, permittivity and Born charges with their ground state (32 atoms, 3×3×3 k-mesh, further k-points of its own for the field's response): 58 s on 16 vCPUs (AMD EPYC).", "pydefect, finite-size charge corrections, 17 runs: 2 to 6 s each on 4 vCPUs (AMD EPYC), summing to 55 s.", "Its runs, timed or not, include those on the perfect crystal, and the semilocal search for the defect's structures."]}}